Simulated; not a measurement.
{"formula": "LiH", "space_group": "Fm-3m", "property": "the elastic constants, and the bulk, shear and Young's moduli", "method": {"name": "small strains, starting from the crystal as relaxed in PBEsol", "program": "our DFT code", "run_in": "PBEsol", "as_run": ["Our DFT code strained the relaxed crystal, in PBEsol."], "in_general": "The cell is strained slightly along each independent direction, its atoms are relaxed, and the elastic constants are read from the stresses, in the ground state's own method and magnetic order. The moduli are Hill's means for a dense polycrystal at 0 K. They say how a perfect crystal gives at first, and nothing of when it yields or breaks. Our DFT code, VASP or ABINIT gives the forces and stresses, and our own scripts fit the constants to them. Outside our DFT code they also relax the atoms, and they correct VASP's stress for its cutoff."}, "notes": ["Our DFT code strained the relaxed crystal, in PBEsol."], "structure": {"cell": {"a": 3.979}, "sites": [["Li", "4a", 0, 0, 0], ["H", "4b", 0.5, 0.5, 0.5]], "relaxed_in": "PBEsol", "starting_structure": "a measured one, of the deuterated compound, from the Crystallography Open Database"}, "values": {"bulk_modulus_in_GPa": 37, "shear_modulus_in_GPa": 45, "Young's_modulus_in_GPa": 96}, "notes_on_the_results": {"notes": ["Elastic constants in GPa (atoms relaxed under strains of about 1%): C₁₁ = 90.4, C₁₂ = 10.4, C₄₄ = 48.4.", "A polycrystal, by Hill's mean: bulk modulus 37.1 GPa, shear modulus 44.8 GPa, Young's modulus 95.8 GPa, Poisson's ratio 0.07."]}, "run_times": {"this_calculation": ["Our DFT code, PBEsol relaxation in a fixed cell for the elastic constants, 2 runs (2 atoms, 10×10×10 k-mesh, 1 step): 1 s each on 4 vCPUs (Intel Xeon)."]}}